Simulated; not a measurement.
{"formula": "Y2Pt3ZnGa4", "space_group": "P-4m2", "property": "orbital make-up of the electronic states", "method": {"name": "r²SCAN, with Löwdin's projections of the states", "program": "our DFT code", "known_error": "In our tests on 61 crystals, our DFT code and VASP agreed within 0.05 eV on a centre and 1 point on a share nine times in ten, but another choice of orbitals often changes a share by 10 to 60% of itself, and typically moves a centre by 0.1 eV, or by 0.3 for an early metal's d and 0.7 for a metal's p."}, "notes": ["Our DFT code projects the states on free atoms' orbitals, made orthogonal by Löwdin's method, and our own script averages over energy, so counts and shares are approximate.", "A shell's centre is the mean energy of the middle 80% of its filled states, over all its element's atoms, and its marks are the means around their 10% and 90% points. Its count includes its share of the bonds, so a formally empty shell has one too.", "In our tests against measurement (in arXiv:1505.05245 and arXiv:2007.11150), r²SCAN put the d states of Zn and Cd 1.6 to 3.2 eV too high.", "Energies are from the Fermi level, and states are counted down to −12 eV, or −17 for Y 4d, Zn 3d, Ga 4s and Ga 4p. A shell may have gaps between its marks, so its centre is a mean and needn't be a level. Weight in a distant band can pull a mark far out, and the centre too.", "Densities of states are of both spins, and are converged to about 5%, except beside narrow peaks and in dips. Those at the Fermi level are averaged over about 0.1 eV, so beside a steep edge they take in its tail.", "The rest of the states lies in shells that aren't named, such as most elements' outer s, or in no orbital, as between the atoms. Most metals' empty p shells aren't projected on, so their neighbours' counts and shares take in part of that weight.", "The d shell of Y is wide enough to take in part of the neighbours' states, so its weight in the filled states and at the Fermi level can be too high.", "These states are calculated without spin–orbit coupling, which would split Pt 5d."], "values": {"filled_shells": {"Y 4d": {"electrons_per_atom": 2.0, "centre_eV": -2.59, "lower_mark_eV": -7.0, "upper_mark_eV": -0.2}, "Pt 5d": {"electrons_per_atom": 9.0, "centre_eV": -3.73, "lower_mark_eV": -5.3, "upper_mark_eV": -2.1}, "Zn 3d": {"electrons_per_atom": 9.9, "centre_eV": -7.56, "lower_mark_eV": -8.0, "upper_mark_eV": -7.1}, "Ga 4s": {"electrons_per_atom": 1.2, "centre_eV": -7.06, "lower_mark_eV": -9.5, "upper_mark_eV": -1.9}, "Ga 4p": {"electrons_per_atom": 2.4, "centre_eV": -3.38, "lower_mark_eV": -7.2, "upper_mark_eV": -0.5}}, "states_at_the_fermi_level_per_eV_per_atom": 0.53, "mean_states_per_eV_per_atom_in_ranges_from_the_fermi_level": {"−1.5 to 0 eV": 0.48, "−0.3 to 0 eV": 0.52, "0 to 0.3 eV": 0.45, "0 to 1.5 eV": 0.38}, "shares_at_the_fermi_level_percent": {"Ga 4p": 39, "Y 4d": 33, "Pt 5d": 18, "Ga 4s": 3, "the rest": 8}, "states_at_the_fermi_level_per_eV_per_atom_of_its_element": {"Y 4d": 0.86, "Pt 5d": 0.31, "Zn 3d": 0.016, "Ga 4s": 0.039, "Ga 4p": 0.51}}, "structure": {"cell": {"a": 4.138, "c": 10.701}, "sites": [["Y", "2g", 0, 0.5, 0.2528], ["Pt", "1a", 0, 0, 0], ["Pt", "2g", 0, 0.5, 0.6361], ["Zn", "1b", 0.5, 0.5, 0], ["Ga", "1c", 0.5, 0.5, 0.5], ["Ga", "1d", 0, 0, 0.5], ["Ga", "2g", 0, 0.5, 0.8645]], "relaxed_in": "r²SCAN", "starting_structure": "a calculated one from the Alexandria database"}, "ground_state": {"method": "r²SCAN", "program": "our DFT code", "energy_above_hull_meV_per_atom": 24, "magnetic_order": "none"}, "notes_on_the_results": {"notes": ["Within 1.5 eV of the Fermi level the density of states, per eV and atom and averaged over about 0.1 eV, is highest (0.54) at −0.70 eV. Within 1.5 eV of the Fermi level it is lowest (0.30) at +1.15 eV."]}, "run_times": {"this_property": ["Our DFT code, r²SCAN single point with density of states (10 atoms, 324 k-points, 1,536-point k-mesh for the density of states): 31 s on 16 vCPUs (AMD EPYC)."]}}